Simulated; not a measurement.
{"formula": "NaRhO2", "space_group": "R-3m", "property": "electronic permittivity and Born charges", "method": {"name": "HSE06 perturbation theory, with the ions held, on the structure from r²SCAN", "program": "dft", "known_error": "In our tests of HSE06 on 19 crystals without moments, the electronic permittivity was typically 2% from the measured one, and at worst 35% too low."}, "notes": ["The indices and the reflectance, at normal incidence, hold well below the gap and above the vibrations, and the polarisability is by Clausius and Mossotti's relation. A single permittivity is a mean over directions, and the single index and the reflectance follow from the mean electronic permittivity. The principal indices are listed lowest first, and the birefringence is their spread.", "Tensors have x along a and y in the plane of a and b, and a Born tensor is that of the atom at its site's listed position, with a row for each direction of the field.", "The structure's stability wasn't tested in HSE06.", "The remaining notes are on the crystal's structure and ground state.", "In our tests on compounds of Rh, Ir, Pd, Pt or Au with oxygen or a halogen, the gap in r²SCAN was typically 30 to 50% narrower than HSE06's, which may itself be too wide."], "values": {"electronic_permittivity": 4.99, "refractive_index": 2.23, "principal_refractive_indices": [1.782, 2.428, 2.428], "birefringence": 0.645, "reflectance_below_the_gap": 0.145, "electronic_polarisability_Å3_per_formula_unit": 5.85, "electronic_permittivity_tensor": [[5.89, 0, 0], [0, 5.89, 0], [0, 0, 3.18]], "born_charges_e": [{"site": "Na", "mean": 1.2, "tensor": [[1.02, 0, 0], [0, 1.02, 0], [0, 0, 1.56]]}, {"site": "Rh", "mean": 2.67, "tensor": [[3.58, 0, 0], [0, 3.58, 0], [0, 0, 0.86]]}, {"site": "O", "mean": -1.94, "tensor": [[-2.3, 0, 0], [0, -2.3, 0], [0, 0, -1.21]]}]}, "structure": {"cell": {"a": 3.116, "c": 15.318}, "sites": [["Na", "3a", 0, 0, 0], ["Rh", "3b", 0, 0, 0.5], ["O", "6c", 0, 0, 0.2337]], "relaxed_in": "r²SCAN", "starting_structure": "a measured one from the Crystallography Open Database"}, "ground_state": {"method": "r²SCAN", "program": "dft", "energy_above_hull_meV_per_atom": 0, "magnetic_order": "none"}, "run_times": {"this_property": ["HSE06 single point (4 atoms, 108 k-points): 4 s on 16 vCPUs (AMD EPYC).", "HSE06 DFPT permittivity and Born charges with their ground state (4 atoms, 108 k-points, further k-points of its own for the field's response): 7 s on 16 vCPUs (AMD EPYC).", "Together these used 2.9 vCPU-minutes."]}}